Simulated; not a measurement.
{"formula": "Bi4SnS7", "space_group": "P2_1/m", "property": "spin–orbit splittings at the band edges", "method": {"name": "r²SCAN with spin–orbit coupling", "program": "dft", "known_error": "In our tests on 11 semiconductors with no atom heavier than tellurium, r²SCAN's split-off energies were typically 5% under the measured ones (in Carrier and Wei, arXiv:cond-mat/0403409), while its gaps are usually too narrow, and its spin splittings have had only one test against measurement (Sakano et al., arXiv:1205.3005)."}, "notes": ["The bands, and so the gap, were made self-consistent with spin–orbit coupling, with no atom moved.", "The crystal has an inversion, which with time reversal keeps every level twofold, so no band's spins are split.", "Coordinates of k are in the reciprocal axes of the conventional cell.", "The remaining notes are on the crystal's structure and ground state.", "The ground state's two gaps alone don't show whether spin–orbit coupling has inverted the bands.", "Without spin–orbit coupling, the gap in r²SCAN+rVV10 of a compound of Pb, Bi or Po can be far wider than the real one, as it is in PbTe and Bi₂Te₃.", "With spin–orbit coupling a gap in r²SCAN+rVV10 is usually too narrow, unless the bands are inverted, so it needn't be nearer the real one than the gap without."], "caution": "Some of these results are doubtful; see the notes after them.", "structure": {"cell": {"a": 11.091, "b": 4.001, "c": 14.211, "beta": 104.75}, "sites": [["Bi", "2e", 0.0599, 0.25, 0.1145], ["Bi", "2e", 0.3306, 0.25, 0.5128], ["Bi", "2e", 0.3381, 0.25, 0.9486], ["Bi", "2e", 0.921, 0.25, 0.3683], ["Sn", "2e", 0.6111, 0.25, 0.7754], ["S", "2e", 0.0547, 0.25, 0.8218], ["S", "2e", 0.2396, 0.25, 0.2657], ["S", "2e", 0.252, 0.25, 0.6781], ["S", "2e", 0.5255, 0.25, 0.3992], ["S", "2e", 0.5179, 0.25, 0.1122], ["S", "2e", 0.7676, 0.25, 0.9565], ["S", "2e", 0.8853, 0.25, 0.5415]], "relaxed_in": "r²SCAN+rVV10", "starting_structure": "a guess, made by putting other elements into another crystal's structure, and relaxing or resizing it with learned potentials"}, "values": {"r²SCAN_gap_without_the_coupling_eV": 0.87, "r²SCAN_gap_with_the_coupling_eV": 0.49, "valence_top_at": "Γ", "conduction_bottom_at": "zone-boundary point k = (0.5, 0, 0)", "valence_spin_splitting_meV": 0, "valence_spin_splitting_coefficient_α_eV_Å": 0, "conduction_spin_splitting_meV": 0, "conduction_spin_splitting_coefficient_α_eV_Å": 0}, "ground_state": {"method": "r²SCAN+rVV10", "program": "dft", "energy_above_hull_meV_per_atom": 26, "magnetic_order": "none"}, "notes_on_the_results": {"notes": ["In so narrow a gap the coupling may have inverted the bands, which this calculation doesn't check.", "Without the coupling, neither edge is a threefold level that lies clear of the other bands, so no split-off energy is given."]}, "run_times": {"this_property": ["r²SCAN single point (24 atoms, 18 k-points): 18 s on 4 vCPUs (Intel Xeon).", "r²SCAN single point (24 atoms, 72 k-points): 12 s on 16 vCPUs (AMD EPYC).", "r²SCAN single point with band energies, 4 runs (24 atoms, 42 k-points): from 11 s (bands at 10 k-points) to 19 s (bands at 83 k-points) on 16 vCPUs (AMD EPYC), summing to 58 s.", "r²SCAN+SOC single point with band energies (24 atoms, 30 k-points, with a search for the band edges over many further k-points): 40 s on 16 vCPUs (AMD EPYC).", "Together these used 31 vCPU-minutes."]}}